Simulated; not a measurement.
{"formula": "Ba2ZnPtO6", "space_group": "Fm-3m", "property": "relaxed structure and formation energy", "method": {"name": "r²SCAN", "program": "our DFT code", "known_error": "On oxides and halides in our tests, it missed measured formation enthalpies by 0.07 eV per atom and volumes by 1% on average. Its competing phases and elements may have used any of our builds. Put on one zero, their energies agreed within 0.13 meV per atom in nine of ten, but about one magnetic run in fifty ended in another state."}, "notes": ["A learned potential took the relaxation's first steps, and DFT finished it. No distortion of lower symmetry was looked for, except any that an order of spins or orbitals brings, so the crystal may be unstable against one.", "The values with spin–orbit coupling rest on a further run, with no atom moved and the spins started along c. All the others leave it out. In our tests on six compounds, our DFT code and VASP differed by 0.01 eV per atom on average in the coupling's effect on the formation energy.", "The hull is built from a list of measured and predicted phases of these elements, in the same method. Most of those were relaxed by a learned potential and then loosely by DFT, which in a few left the potential's cell as it was.", "In our tests the cohesive energies of 22 transition metals missed by 0.4 eV per atom on average, and a compound carries its elements' errors in proportion.", "The states at the Fermi level are averaged over about 0.1 eV.", "The formation energy is relative to bcc Ba, hcp Zn, fcc Pt and O₂ molecules.", "Our list of phases has no other structure of this formula, so none was compared.", "Without a U, r²SCAN can turn an insulating oxide or halide with moments into a metal.", "The magnetic orders were compared without spin–orbit coupling, which is strong on Pt, and can change which is lowest.", "r²SCAN can give a metal moments that are too large, or that the real one lacks, and can choose the wrong order."], "caution": "Some of these results are doubtful; see the notes after them.", "structure": {"cell": {"a": 8.1}, "sites": [["Ba", "8c", 0.25, 0.25, 0.25], ["Zn", "4a", 0, 0, 0], ["Pt", "4b", 0.5, 0.5, 0.5], ["O", "24e", 0.2575, 0, 0]], "relaxed_in": "r²SCAN", "before_relaxation": {"source": "a calculated one from the Alexandria database", "space_group": "Fm-3m", "cell": {"a": 8.219}, "sites": [["Ba", "8c", 0.25, 0.25, 0.25], ["Zn", "4a", 0, 0, 0], ["Pt", "4b", 0.5, 0.5, 0.5], ["O", "24e", 0.2571, 0, 0]]}}, "values": {"formation_energy_eV_per_atom": -1.796, "energy_above_hull_meV_per_atom": 27, "cohesive_energy_eV_per_atom": 4.62, "band_gap_eV": 0.0, "states_at_fermi_level_per_eV_per_atom": 0.31, "unenhanced_sommerfeld_coefficient_mJ_per_K2_per_mol_of_atoms": 0.73, "density_g_per_cm3": 7.89, "volume_Å3_per_atom": 13.29, "magnetic_order": "ferromagnetic", "kind_of_order_is_decided_in_this_method": true, "net_moment_μB_per_formula_unit": 2.0, "formation_energy_with_spin_orbit_eV_per_atom": -1.814, "band_gap_with_spin_orbit_eV": 0.0, "states_at_fermi_level_with_spin_orbit_per_eV_per_atom": 0.3, "dimensions_of_bonding": 3, "is_polar": false, "nearest_neighbours_Å": {"Pt–O": 1.96, "Zn–O": 2.09, "Ba–O": 2.86}, "neighbours": {"Ba": "12 O at 2.86 Å [BaO₁₂ cuboctahedron]", "Zn": "6 O at 2.09 Å [ZnO₆ octahedron]", "Pt": "6 O at 1.96 Å [PtO₆ octahedron]", "O": "1 Pt at 1.96 Å, 1 Zn at 2.09 Å (Pt–O–Zn 180°) and 4 Ba at 2.86 Å"}, "shortest_distances_of_other_pairs_Å": {"Ba–Zn": 3.51, "Ba–Pt": 3.51}, "lowest_mixture_of_other_formulas": [{"formula": "BaPtO3", "space_group": "P6_3cm", "share_of_atoms": 0.5, "formation_energy_eV_per_atom": -1.738, "structure_is_by_analogy": true}, {"formula": "BaO2", "space_group": "I4/mmm", "share_of_atoms": 0.3, "formation_energy_eV_per_atom": -2.087, "structure_is_from": "the Materials Project"}, {"formula": "ZnO", "space_group": "P6_3mc", "share_of_atoms": 0.2, "formation_energy_eV_per_atom": -1.636, "structure_is_from": "the Materials Project"}], "energy_above_that_mixture_meV_per_atom": 27}, "notes_on_the_results": {"notes": ["Through its 12 O, Ba shares faces with 6 Ba, 4 Zn and 4 Pt, and corners with 12 Ba. Through its 6 O, Zn shares faces with 8 Ba, and corners with 6 Pt. Through its 6 O, Pt shares faces with 8 Ba, and corners with 6 Zn.", "By the formula's charges, its Pt has four 5d electrons, and in an octahedron spin–orbit coupling usually leaves such an ion with no moment (J = 0). So the real crystal may well have no moments on Pt, and no order of them. In our tests K₂OsBr₆ and Ba₂YIrO₆ kept their moments even with the coupling, though both are really non-magnetic (Warzanowski et al., doi:10.1103/PhysRevB.108.125120, 2023; and Hammerath et al., arXiv:1707.06027, 2017)."]}, "run_times": {"relaxation_and_ground_state": ["The learned potential PET-MAD, first guess at the structure, which DFT may not use (10 atoms): 12 s on 4 vCPUs (AMD EPYC).", "Our DFT code, r²SCAN single point, 14 runs: from 6 s (10 atoms, 5×5×5 k-mesh, light settings) to 19 s (10 atoms, 1,024 k-points, spin-polarised) on 4 vCPUs (AMD EPYC), summing to 2.6 min.", "Our DFT code, r²SCAN single point, 3 runs (spin-polarised): from 14 s (40 atoms, 64 k-points, light settings) to 34 s (40 atoms, 256 k-points) on 16 vCPUs (AMD EPYC), summing to 64 s.", "Our DFT code, r²SCAN relaxation, 4 runs (spin-polarised): from 8 s (10 atoms, 7×7×7 k-mesh, 5 steps) to 35 s (40 atoms, 256 k-points, 5 steps) on 16 vCPUs (AMD EPYC), summing to 71 s.", "Our DFT code, r²SCAN single point with band energies (10 atoms, 9×9×9 k-mesh, bands at 72 k-points, spin-polarised): 13 s on 16 vCPUs (AMD EPYC).", "Our DFT code, r²SCAN single point with band energies (10 atoms, 9×9×9 k-mesh, bands at 3 k-points, spin-polarised): 16 s on 4 vCPUs (AMD EPYC).", "Our DFT code, r²SCAN single point with density of states (10 atoms, 5×5×5 k-mesh, 10×10×10 k-mesh for the density of states, spin-polarised): 16 s on 4 vCPUs (AMD EPYC).", "Our DFT code, r²SCAN+SOC single point with density of states (10 atoms, 5×5×5 k-mesh, 10×10×10 k-mesh for the density of states): 25 s on 16 vCPUs (AMD EPYC).", "Together these used 60 vCPU-minutes."]}}